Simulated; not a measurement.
{"material": "R-3 Mo₃Te₄(01-12) on Pm-3m NiAl(110)", "family": "joints between two conductors", "design": {"substrate": "NiAl", "film": "Mo3Te4", "fit": 1}, "method": "One abrupt interface between two stoichiometric slabs in vacuum, at 0 K, with the film strained to the substrate. Indices are on the axes of each space group's standard setting. Each crystal was relaxed beforehand in r²SCAN+rVV10 in VASP. The learned potential PET-MAD ranked its faces and endings, and with D3 chose the arrangement, and but for magnetic metals and some other magnets set the film's thinning and inner displacements and each slab's far face, which DFT holds as they are. r²SCAN+rVV10 in our DFT code (PAW, 480 eV, dipole correction) relaxed up to 6 Å on each side of the interface, and the same atoms of each slab alone, for up to three pairs of endings. The values are those of the pair with the highest work of separation less the cost of its two cuts, which is the potential's less what the bare slabs gain in DFT.", "check_against_measurements": {"summary": "The works were compared with published values for 30 pairs. The 6 pairs of solid elements, whose values rest on estimated surface energies, were 0.27 J/m² off (root mean square), but the 24 of a metal on a carbide, nitride or boride, mostly measured as liquid drops and then raised by 28% (the median by which the solid metals' calculated surface energies exceed their liquids' measured surface tensions), were 1.3 J/m² too high on average, and their differences hardly beat predicting none (1.15 against 1.26 J/m²). The work functions of 41 faces, nearly all of elements, were 0.31 eV off, and 0.11 eV too low on average. Works between other compounds, and the distance, are unchecked. About a fifth of the library was added after this comparison: most of its magnets, ordered alloys and semimetals, every crystal of over 24 atoms, and those with Pr, Nd or a noble gas.", "properties": {"work of separation": {"bar": "missed, with an error in a change of 1.18 J/m², against a bar of 0.45 and 1.44 for predicting no change", "least_change_taken_as_resolved": "1.45 J/m²"}, "contact potential": {"bar": "missed, with an error in a change of 0.41 eV, against a bar of 0.30 and 0.82 for predicting no change", "least_change_taken_as_resolved": "0.45 eV"}}}, "warnings": ["Nothing tests how far the two crystals would react in time, or whether this interface could be grown. Other faces, endings or oxygen contents can give very different values."], "substrate": {"formula": "NiAl", "space_group": "Pm-3m", "lattice_lengths_A": [2.857, 2.857, 2.857], "face": "(110)", "cells_in_the_ending": 1, "outer_planes_before_relaxing": "NiAl, NiAl at 2.0 Å", "on_the_relaxed_bare_face": "each element's outermost atom lies at a depth of 0.0 Å for Al and 0.2 Å for Ni", "bare_work_function_eV": 4.92}, "film": {"formula": "Mo3Te4", "space_group": "R-3", "lattice_lengths_A": [10.278, 10.278, 11.773], "face": "(01-12)", "cells_in_the_ending": 1, "outer_planes_before_relaxing": "Te, Te at 0.4 Å, Mo at 1.2 Å, Mo at 1.8 Å (the cut goes through a plane of Te₂, and leaves it partly filled, with Te)", "on_the_relaxed_bare_face": "each element's outermost atom lies at a depth of 0.0 Å for Te and 1.2 Å for Mo", "note": "The lattice lengths are the unstrained crystal's, and the bare levels the strained film's.", "bare_work_function_eV": 5.23}, "fit": "1 cell of Mo₃Te₄(01-12) on 6 of NiAl(110), with [01-1-1] along [1-12], in 69.3 Å² and 114 atoms; the film is strained by −1.6% and −3.7% in the plane and +2.9% along its normal", "values": {"work_of_separation_J_per_m2": 0.96, "shortest_distance_across_A": 2.49, "contact_potential_eV": 0.31}, "standard_errors": {}, "definitions": {"work_of_separation_J_per_m2": "The energy to part the interface into two relaxed slabs, with the film still strained.", "shortest_distance_across_A": "The shortest distance between an atom of the substrate and one of the film.", "contact_potential_eV": "The film's work function less the substrate's, on the bare faces that join."}, "search": ["the learned potential PET-MAD, with D3's dispersion, relaxed 32 placings, and has a work of separation of 0.96 J/m² for this one", "NiAl ends, before relaxing and in one cell of its face, in NiAl, NiAl at 2.0 Å", "Mo₃Te₄ ends, before relaxing and in one cell of its face, in Te, Te at 0.4 Å, Mo at 1.2 Å, Mo at 1.8 Å (the cut goes through a plane of Te₂, and leaves it partly filled, with Te)"], "other_endings": [], "bonding": "shortest distance across 2.49 Å (Te–Ni, the film's atom first); contacts within 1.17 times their covalent radii and 0.7 Å of both atoms' shortest: Te–Ni 4.3 per nm² at 2.49–2.53 Å, Te–Al 4.3 per nm² at 2.75–2.83 Å, Mo–Al 1.4 per nm² at 3.02 Å, Mo–Ni 1.4 per nm² at 3.04 Å", "structure": {"cell_A": [[5.714, 4.041, 0.0], [-5.714, 8.082, 0.0], [0.0, 0.0, 40.96]], "symbols": "Ni Al Ni Al Ni Al Ni Al Ni Al Ni Al Ni Al Ni Al Ni Al Ni Al Ni Al Ni Al Ni Al Ni Al Ni Al Ni Al Ni Al Ni Al Ni Al Ni Al Ni Al Ni Al Ni Al Ni Al Ni Al Ni Al Ni Al Ni Al Ni Al Ni Al Ni Al Ni Al Ni Al Ni Al Ni Al Ni Al Te Te Mo Mo Te Te Mo Mo Te Te Mo Mo Te Te Te Te Mo Mo Te Te Mo Mo Te Te Mo Mo Te Te Te Te Mo Mo Te Te Mo Mo Te Te Mo Mo Te Te", "substrate_atoms": 72, "positions_from_the_learned_potential_A": [[-2.86, 6.06, 6.82], [-1.43, 4.04, 6.68], [2.86, 8.08, 8.8], [-1.43, 6.06, 8.74], [-2.86, 6.06, 10.77], [-1.43, 4.04, 10.78], [2.85, 8.07, 12.79], [-1.44, 6.06, 12.79], [-2.87, 6.06, 14.81], [-1.45, 4.05, 14.78], [2.84, 8.09, 16.73], [-1.43, 6.08, 16.87], [2.86, 2.02, 6.82], [-1.43, 8.09, 6.68], [-2.86, 8.08, 8.8], [-1.43, 10.1, 8.74], [-2.86, 10.1, 10.77], [-1.43, 8.08, 10.78], [-2.85, 8.09, 12.8], [-1.42, 10.1, 12.8], [2.86, 2.05, 14.8], [-1.43, 8.08, 14.82], [-2.85, 8.07, 16.81], [-1.41, 10.01, 16.79], [0.0, 2.02, 6.82], [-4.29, 8.09, 6.68], [5.71, 4.04, 8.8], [1.43, 2.02, 8.74], [0.0, 2.02, 10.77], [-4.29, 8.08, 10.78], [-5.7, 8.08, 12.78], [1.43, 2.02, 12.79], [0.01, 2.01, 14.84], [-4.25, 8.08, 14.81], [-5.62, 8.05, 16.76], [1.47, 1.95, 16.86], [0.0, 6.06, 6.82], [1.43, 4.04, 6.68], [-0.0, 4.04, 8.8], [1.43, 6.06, 8.74], [0.0, 6.06, 10.77], [1.43, 4.04, 10.78], [-0.02, 4.04, 12.77], [1.42, 6.06, 12.77], [-0.02, 6.05, 14.77], [1.39, 4.04, 14.75], [-0.03, 4.08, 16.72], [1.41, 6.11, 16.82], [0.0, 10.1, 6.82], [1.43, 8.09, 6.68], [-0.0, 8.08, 8.8], [1.43, 10.1, 8.74], [0.0, 10.1, 10.77], [1.43, 8.08, 10.78], [-0.01, 8.08, 12.79], [-4.28, 6.06, 12.79], [0.04, 10.12, 14.83], [1.42, 8.08, 14.81], [0.03, 8.09, 16.75], [-4.25, 6.05, 17.09], [2.86, 6.06, 6.82], [4.29, 4.04, 6.68], [2.86, 4.04, 8.8], [4.28, 6.06, 8.74], [2.86, 6.06, 10.77], [4.29, 4.04, 10.78], [2.86, 4.04, 12.77], [-1.42, 2.02, 12.79], [2.84, 6.04, 14.75], [4.32, 4.04, 14.78], [2.8, 4.06, 16.6], [4.24, 6.13, 16.76], [1.21, 1.45, 34.28], [-0.93, 10.33, 33.86], [4.59, 4.84, 33.02], [-4.72, 7.56, 32.39], [-1.56, 3.39, 32.19], [2.06, 4.45, 32.02], [0.75, 1.96, 31.58], [-1.41, 11.0, 31.22], [-2.68, 8.51, 30.84], [0.91, 9.42, 30.7], [4.14, 5.41, 30.34], [-5.16, 7.98, 29.73], [-1.32, 5.73, 29.22], [2.08, 6.52, 28.83], [0.51, 2.57, 28.93], [3.88, 3.36, 28.54], [2.01, 9.17, 28.06], [-1.57, 3.71, 27.41], [-4.07, 7.73, 27.1], [-0.44, 8.65, 26.99], [-1.79, 6.22, 26.56], [1.77, 7.13, 26.2], [0.43, 4.7, 25.77], [4.06, 5.63, 25.67], [1.55, 9.64, 25.36], [-2.03, 4.18, 24.71], [1.89, 1.86, 24.15], [-0.42, 10.79, 23.74], [-2.13, 6.85, 23.91], [1.31, 7.64, 23.53], [-0.51, 1.33, 23.02], [-4.09, 7.97, 22.2], [-0.84, 4.03, 22.17], [2.7, 4.87, 22.04], [1.42, 2.41, 21.51], [-0.75, 11.45, 21.15], [-2.12, 8.97, 20.57], [1.45, 10.06, 20.21], [-1.06, 1.92, 20.51], [-4.65, 8.68, 19.52], [0.67, 3.41, 19.04], [4.16, 4.03, 18.68]], "relaxed_positions_A": [[-2.86, 6.06, 6.82], [-1.43, 4.04, 6.68], [2.86, 8.08, 8.8], [-1.43, 6.06, 8.74], [-2.86, 6.06, 10.77], [-1.43, 4.04, 10.78], [2.85, 8.07, 12.81], [-1.45, 6.07, 12.82], [-2.88, 6.07, 14.88], [-1.44, 4.05, 14.82], [2.82, 8.12, 16.74], [-1.42, 6.09, 16.92], [2.86, 2.02, 6.82], [-1.43, 8.09, 6.68], [-2.86, 8.08, 8.8], [-1.43, 10.1, 8.74], [-2.86, 10.1, 10.77], [-1.43, 8.08, 10.78], [-2.85, 8.1, 12.82], [-1.42, 10.11, 12.82], [2.85, 2.04, 14.83], [-1.43, 8.08, 14.84], [-2.85, 8.06, 16.82], [-1.42, 10.02, 16.82], [0.0, 2.02, 6.82], [-4.29, 8.09, 6.68], [5.71, 4.04, 8.8], [1.43, 2.02, 8.74], [0.0, 2.02, 10.77], [-4.29, 8.08, 10.78], [-5.7, 8.08, 12.79], [1.42, 2.03, 12.8], [0.01, 2.01, 14.86], [-4.26, 8.08, 14.82], [-5.62, 8.05, 16.77], [1.45, 1.95, 16.89], [0.0, 6.06, 6.82], [1.43, 4.04, 6.68], [-0.0, 4.04, 8.8], [1.43, 6.06, 8.74], [0.0, 6.06, 10.77], [1.43, 4.04, 10.78], [-0.02, 4.04, 12.79], [1.41, 6.06, 12.79], [-0.02, 6.05, 14.82], [1.39, 4.04, 14.77], [-0.02, 4.09, 16.76], [1.42, 6.13, 16.87], [0.0, 10.1, 6.82], [1.43, 8.09, 6.68], [-0.0, 8.08, 8.8], [1.43, 10.1, 8.74], [0.0, 10.1, 10.77], [1.43, 8.08, 10.78], [-0.01, 8.1, 12.82], [-4.28, 6.07, 12.81], [0.05, 10.11, 14.87], [1.42, 8.08, 14.82], [0.03, 8.1, 16.75], [-4.27, 6.06, 17.19], [2.86, 6.06, 6.82], [4.29, 4.04, 6.68], [2.86, 4.04, 8.8], [4.28, 6.06, 8.74], [2.86, 6.06, 10.77], [4.29, 4.04, 10.78], [2.86, 4.04, 12.79], [-1.42, 2.02, 12.8], [2.84, 6.05, 14.79], [4.32, 4.04, 14.8], [2.79, 4.07, 16.64], [4.24, 6.14, 16.79], [1.24, 1.43, 34.36], [-0.9, 10.31, 33.95], [4.62, 4.82, 33.1], [-4.69, 7.54, 32.48], [-1.53, 3.37, 32.27], [2.08, 4.43, 32.1], [0.77, 1.94, 31.67], [-1.39, 10.98, 31.3], [-2.66, 8.49, 30.92], [0.94, 9.4, 30.78], [4.17, 5.39, 30.42], [-5.14, 7.96, 29.81], [-1.3, 5.71, 29.3], [2.1, 6.5, 28.91], [0.53, 2.55, 29.02], [3.91, 3.34, 28.62], [2.04, 9.15, 28.14], [-1.54, 3.69, 27.49], [-4.05, 7.71, 27.18], [-0.42, 8.64, 27.08], [-1.76, 6.2, 26.64], [1.8, 7.11, 26.29], [0.45, 4.68, 25.85], [4.09, 5.61, 25.75], [1.58, 9.62, 25.44], [-2.0, 4.16, 24.79], [1.91, 1.85, 24.18], [-0.38, 10.75, 23.75], [-2.13, 6.85, 24.0], [1.33, 7.6, 23.63], [-0.5, 1.3, 23.06], [-4.08, 7.96, 22.22], [-0.84, 4.0, 22.23], [2.71, 4.9, 22.06], [1.42, 2.42, 21.57], [-0.75, 11.46, 21.18], [-2.11, 8.98, 20.63], [1.44, 10.03, 20.24], [-1.06, 1.92, 20.54], [-4.63, 8.69, 19.58], [0.67, 3.42, 19.09], [4.18, 4.05, 18.71]], "largest_force_eV_per_A": 0.04}, "run_times": ["structure search with the learned potential PET-MAD and D3 (114 atoms): 232 s on 16 vCPUs (AMD EPYC).", "r²SCAN+rVV10 relaxation of a slab in our DFT code, 3 runs (42 to 114 atoms): 28 to 179 s each on 16 vCPUs (AMD EPYC).", "r²SCAN+rVV10 single point of a slab in our DFT code, 3 runs (42 to 114 atoms): 51 to 351 s each on 16 vCPUs (AMD EPYC)."]}